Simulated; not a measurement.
{"film": "CoSi2", "face": "CoSi₂(110)", "precursor": "Co2(CO)8", "co_reactants": ["SiH4", "H2"], "about": "A calculated cycle of thermal atomic layer deposition (ALD), in growth on one face of the film itself, so it says nothing of nucleation on another material. Its values are calculated, and use a measurement only where they say so. The precursor and the process may never have been tried, and volatility wasn't calculated. * marks an adsorbed species, (g) a gas and (s) a solid. Formulas show which atoms are joined, and no multiple bonds.", "caveat": "In rev-vdW-DF2's tests of this slab with Cl, CO and an adatom, a finer k-mesh than the energies' moved an energy of adsorption by up to 0.03 eV (1.8%), a wider cell (where the site was the same) by 0.02 eV (1.3%), and more held layers by 0.03 eV (1.8%), where the percentages are of those energies' mean size.", "series": ["Thermal ALD on CoSi₂(110) with SiH4 and then H2, in which the metal's precursor changes", "Thermal ALD on CoSi₂(110) from Co2(CO)8, in which the co-reactant changes", "Thermal ALD from Co2(CO)8 and SiH4 and then H2, in which the film or its face changes"], "conditions": "Co2(CO)8 at 10 Pa for 2 s, then SiH4 at 100 Pa for 10 s, then H2 at 100 Pa for 10 s, each followed by 5 s in vacuum. Single Co(CO)4 units are in equilibrium with larger molecules, which are taken to land as such units with no barrier.", "method": {"slab": "The slab was cut from the crystal at rev-vdW-DF2's lattice (a = 5.349 Å), and is 7.6 Å thick, with its lowest 60% of atoms held and Co and Si outermost. In rev-vdW-DF2 its surface energy is 16% above that of the lowest face that was tried, (111), at chemical potentials midway between those of the film's equilibria with its two neighbouring solids.", "dft": "Plane-wave PAW DFT in our DFT code. Each adsorbed fragment and each step was calculated alone on a slab about 11 to 14 Å wide. Learned potentials proposed poses and paths, and rev-vdW-DF2 gave the structures and the adsorbates' harmonic vibrations. r²SCAN+rVV10, optB88-vdW and RPBE are single points on those. optB88-vdW is close kin to rev-vdW-DF2, so their agreement shows little. RPBE has no dispersion, and can leave a molecule unbound on those structures, which acts as a false barrier to its landing, so its kinetics means little for bulky precursors.", "network": "The steps were listed by rule: the loss of each ligand, the scissions of small fragments, chosen transfers of H and of ligands, and the ways to volatile products. A step outside that list may be faster. A metal complex or silane that any of our cycles doses is taken only in the pose in which it lands, even where a step makes it on the face. Some have a form that is lower by 0.2 to about 2 eV, so such a step can be far too slow. No step here joins C* to C2*, which can matter. ", "rates": "Harmonic transition-state theory, on the adsorbates' own modes less a saddle's lowest, with those under 50 cm⁻¹ raised to that, and ideal gases with their full entropy. There's no tunnelling, and equivalent paths count once. Diffusion and a molecule's landing in its adsorbed state are assumed to have no barrier. An atom joins or leaves a solid, with no barrier, as a bare adatom. On a flat face a lone one usually lies well above the solid, so the last ligand may leave more easily at a real step or island. A metal atom can also do so with one of the face's O, as at a kink, and in a further run with one halogen. Either can give etching, which may or may not be real. Where DFT's layers of a compound film's own elements, or of Al or Zn, gather into islands, atoms also pass straight between those and the solids, which can speed etching as well as growth, though a step's values are a lone adatom's. Other atoms first have to leave theirs.", "simulation": "Our own mean-field rate equations, with 15 sites a nm² and nothing fitted to measurements, ran from the clean face for up to 100 cycles. Residues can go on building up for thousands, so even a growth that isn't marked as still changing may later fall, or stop. By-products never return, one with a metal, Si or B but no C or H leaves no faster than its vapour pressure in that functional allows (where it isn't also a reactant, and the calculated solids and 100 Pa of O2 can make it up; RPBE's is often many powers of ten above the others', and can give false etching), and the face keeps its structure. In a cycle, residues stay on top and block the face, and a solid that their chemical potentials favour is only noted. The precursor was also run by itself, on the steps that all its cycles on this face share, and once more with its metal's carbides, nitrides, oxides and phosphides free to grow and one atomic layer of the film within reach. Any carbon of its own can also become graphite, with no barrier, in a third such run, and in no other. In those three its own O, and its N except on a nitride, are crowded as its other fragments are. No other solid has a surface of its own, so the model can miss the growth of an oxide that ends a real window. The cycles ended sooner only where they repeated exactly, or were very slow to integrate. Any others are marked as still changing if their deposit varied by over 5% plus 0.005 atoms a nm² in the last 30, unless they swing. A swing's mean can depend on the time steps. The metal and each calculated compound of the film's two elements can grow, with no barrier to nucleation or to mixing, though a bare metal atom reaches a compound only through its pure solid, and one atomic layer of the earlier film can react in each cycle, or in the whole of a reactant's run by itself. Many windows rest on that depth. Si or B that nothing takes up stays adsorbed, so its dose limits itself by assumption. Bare foreign adatoms that are under 1e-20 a site name no solid, unless the face also holds islands of them, or bare carbon chains.", "crowding": "A fragment's binding weakens as in DFT's layers of it, or of one with the same two or more atoms other than H, and steeply beyond the densest, which a small cell can make too sharp for a large ligand. Any other, and NH3, is raised by the layer's spreading pressure times its van der Waals footprint, and if it's volatile by at most its binding. Any attraction in DFT's layers is left out, unless single atoms gather into islands. A gas with a calculated vapour pressure counts as volatile above 1e-4 Pa, a sharp switch that can itself start or stop the growth. Only this cycle's own layers lend their curves, so another cycle on this face may crowd the same fragment differently. A molecule that may lie on top of the layer takes almost no room, so one that evaporates slowly can pile up past a layer. A metal complex's saddle is raised as its reactants are, and any other by the mean of its two sides. There are no hydrogen bonds between unlike species, so NH3 and H2O are hindered too much. In 5678 of our rev-vdW-DF2 calculations of a fragment or a saddle in a layer of another, made after this rule was chosen, the mean rise was 0.52 eV, and 0.80 eV by this rule, whose mean error was 0.50 eV (77% of the rises' mean size). 40% of those layers were of O, CO, Cl or F, and 75% on pure metals. A full layer can jam, since a step's products need their whole size in it, which can give a false lack of growth. Growth can be very sensitive to those sizes: making one residue 7% smaller cut one cycle's a hundredfold, and giving fragments that differ only in H their own sizes, in place of one, moved some onsets by over 200 K, in several functionals alike. The model also assumes that H crowds only H, that bare metal atoms crowd only each other, that a co-reactant's own O, N, halogen, Si, B, Al or Zn species crowd only each other (but for O beside a halide or oxide precursor), and that all the rest crowd each other. In DFT's layers those groups do crowd each other. The assumption stands in for a real layer's defects and for reactions on top of it, so the groups' amounts can add up to more than a real face holds. One further run has a single group."}, "checks_against_measurements": ["This model missed our pass mark against published processes (70% of each outcome right, and temperatures within 50 K, better than guessing their median and 75% in order). So did an earlier version, whose cases guided its changes. It ran at its own doses, on flat faces, and is fitted to no case, but wasn't built blind to any. Growth counted, self-limited or not, at any temperature that the paper tried, unless one foreign solid stayed favoured. The figures are rev-vdW-DF2's. Its new cases are too few for a pass. Of 6 processes that grew the metal, it grew it in 3, but all of those are just old cases with one more dose. In 6 that grew an oxide or a nitride, it grew no metal, but nothing else either. For 7 precursors, its temperatures of decomposition were a mean 219 K from the published ones (42% of the absolute temperature; +162 K with its sign), or 120 K (23%; +40 K) if their carbon can become graphite, against 85 K for guessing their median. Many of the published ones are only upper bounds, and one is disputed. On the old cases, which are no test of the changes, it grew the metal in 19 of the 24 that did (RPBE in 4, and rev-vdW-DF2 in 2 if every adsorbate crowds every other), and wrongly in 3 of the 11 that didn't. It was off by 78 K (16%; +58 K) in 18 lowest reported temperatures of growth, against 47 K for guessing, and by 267 K (50%; +255 K) in 8 of decomposition, or 126 K (24%; +37 K) with graphite, against 86 K. Temperatures outside 50 to 650 °C count as those ends, and without graphite 9 of the 15 precursors didn't decompose below 650 °C. Most of the processes that grew the metal burn the ligands of Ru, Rh or Ir, and none confirms the model's growth from a chloride, or of a silicide or an aluminide.", "The model also missed our pass mark on published processes for Co, Cu, Ni, Pt, W and four nitrides, with no silicide or aluminide among them. They were listed beforehand, but the model was then changed after runs on closely related cycles, and a few weren't calculated. In rev-vdW-DF2 it grew the metal in 13 of 15 that did (7 if every adsorbate crowds every other, and 4 in RPBE), though two of those were only a Cu precursor's own decomposition. The count stayed at 13 until more of nitrogen's steps were added, which made it 14, but that came after these results had been seen, so the gain is no test. It grew the metal in just 2 of 12 more that had been set aside as poorer tests. It grew a conducting nitride in 2 of 10 that did, and only from 450 °C. Of 28 that gave an oxide, another nitride or nothing, it wrongly grew the conductor in 11 (4 with that crowding), and nothing in 14. With O₂ or O₃ as the only co-reactant, all 12 processes of Co, Cu, Ni and W really gave oxides, but it gave the metal in 7. It was off by a mean 122 K (23% of the absolute temperature; +89 K with its sign) in 11 lowest reported temperatures of growth, most of all on the nitrides, against 79 K for guessing their median. In 11 temperatures of decomposition, many only bounds and none on Cu or Ni, it was off by 264 K (51%; +264 K), or 135 K (26%; +84 K) with graphite, against 66 K. Those figures count as 650 °C the 2 that didn't grow below that, and the 7 that didn't decompose (1 with graphite).", "Against the tabulated enthalpies of 26 whole reactions of 12 precursors (halides, carbonyls and RuO₄), for each molecule of precursor, the mean absolute error was 1.57 eV (47% of the mean size) in rev-vdW-DF2, 1.59 (47%) in r²SCAN+rVV10, 1.94 (57%) in optB88-vdW and 1.76 (52%) in RPBE. Every one was too far uphill in every method, so the methods' spread doesn't show this error. VASP repeated three of them in all but RPBE, and was a further 0.05 to 0.36 eV uphill (2% to 13% of the error). In rev-vdW-DF2, 93 differences between them of over 0.3 eV (5.1 on average) were 15% off, and 95% had the right sign. So rev-vdW-DF2 missed our pass mark (0.5 eV and 15%). For 3 that burn two precursors' ligands, the mean absolute error was 5.53 eV (8.9% of the mean size) in rev-vdW-DF2, 4.46 (7.1%) in r²SCAN+rVV10, 5.67 (9.1%) in optB88-vdW and 4.88 (7.8%) in RPBE. So rev-vdW-DF2 missed our pass mark (the same).", "Against 15 barriers of small molecules on Ru, Rh, Ir and NiAl, derived from measurements (three are those of functionals that match molecular beams, one of them RPBE), the mean absolute error was 0.41 eV (46% of the mean size) in rev-vdW-DF2, 0.50 (55%) in r²SCAN+rVV10, 0.35 (39%) in optB88-vdW and 0.16 (18%) in RPBE. On average rev-vdW-DF2 put the 7 from the gas 0.56 eV (77%) too low, the 5 splittings on the surface 0.29 eV (31%) too low and the 3 recombinations 0.28 eV (22%) too high. In rev-vdW-DF2, 29 differences between them of over 0.2 eV (0.87 on average) were 58% off, and 86% had the right sign. So rev-vdW-DF2 missed our pass mark (0.2 eV and 25%, with differences under 50% off and 85% right in sign). RPBE met it. Trends between faces are barely tested. No measured case had a halogen, a precursor or a large ligand, or was on Mo or a silicide.", "Against 9 binding energies of H, O and small molecules on Ru, Rh and Ir, derived from measurements, the mean absolute error was 0.33 eV (29% of the mean size) in rev-vdW-DF2, 0.49 (43%) in r²SCAN+rVV10, 0.33 (29%) in optB88-vdW and 0.29 (25%) in RPBE. In rev-vdW-DF2, all of them were too strong. RPBE's error is mostly that of NH₃ and two alkanes, which it binds too weakly or not at all. In rev-vdW-DF2, 7 differences between them of over 0.2 eV (0.61 on average) were 25% off, and 100% had the right sign. So rev-vdW-DF2 missed our pass mark (0.2 eV and 25%, with differences under 50% off and 85% right in sign). Trends between faces are barely tested. No measured case had a halogen, a precursor or a large ligand, or was on Mo or a compound."], "this_network": {"fragments": 41, "steps": {"with a saddle": 58, "with no saddle on their lowest proposed path": 1, "dropped, since a fragment of theirs falls apart by itself": 1}, "layers": 14}, "how_steps_are_given": "Each functional's list is the reaction energy and the barrier (electronic, in eV), and log10 of the rate constant per second at 200, 300 and 400 °C. All are for the bare face, and count from reactants that lie apart, so crowding changes them. A rate is the constant times each reactant's coverage, and a landing's is for one site at its dose's pressure. The bonds and the prefactor are rev-vdW-DF2's, and the prefactor goes with the electronic barrier at 300 °C. The lists of fastest steps rank only scissions, chosen transfers and desorption, and not additions or most other reverse steps, which may be faster.", "cycle": {"simulation": "rev-vdW-DF2's at 125 °C", "outcome": "self-limited growth, with solid SiC favoured; a dose converts or removes nearly all of the main solid within reach, so the amounts may depend on that assumed depth", "its last cycle's balance for each Co atom, to two figures, without traces but with side reactions, which an endless supply of gas can make huge": "Co(CO)4(g) + 2 SiH4(g) → CoSi2(s) + 4 CO(g) + 4 H2(g)", "route": "One closed route along that cycle's net flows, for one unit of CoSi2. Others run beside it, so its net reaction needn't be the balance. On balance this route takes up no H2.", "net": {"reaction": "Co(CO)4(g) + 2 SiH4(g) → CoSi2(s) + 4 CO(g) + 4 H2(g)", "electronic energy, and free energy at 200, 300 and 400 °C with each gas at 1 bar, in eV": {"rev-vdW-DF2": [0.57, -2.52, -3.1, -3.69], "r²SCAN+rVV10": [0.83, -2.26, -2.84, -3.43], "optB88-vdW": [0.84, -2.25, -2.83, -3.42], "RPBE": [0.94, -2.15, -2.73, -3.31]}, "agreement": "The functionals agree on the sign at 300 °C, where they differ by up to 0.37 eV, or 13% of its mean size.", "by_other_methods": {"about": "Enthalpy at 298 K, partly from measurement. The gases and the solid's free atoms are in each method, in Gaussians, with rev-vdW-DF2's vibrations. The atoms condense by their elements' measured enthalpies of sublimation (CRC Handbook, 2000), and a compound forms from its elements in rev-vdW-DF2. It has no spin–orbit coupling, whose lowering of a heavy atom would put deposition further downhill. No rate or simulation uses it. Against the tabulated enthalpies of 12 reductions of gaseous halides and oxides by H₂, the mean absolute error was 0.46 eV (20% of the mean size) in ωB97M-V, 0.55 (23%) in ωB97M(2) and 0.35 (15%) in CCSD(T). So ωB97M-V missed our pass mark (0.5 eV and 15%). On the 26 reactions by which the slabs' methods were checked, the mean absolute error was 0.72 eV (21% of the mean size) in ωB97M-V, 0.85 (25%) in ωB97M(2) and 0.32 (9.4%) in CCSD(T). On the 3 that burn ligands, the mean absolute error was 1.68 eV (2.7% of the mean size) in ωB97M-V, 1.68 (2.7%) in ωB97M(2) and 0.32 (2.1%) in CCSD(T) (on the 1 that gave a value). No scored case had Rh or Ir. The double hybrid ωB97M(2) can break down on Ni and Co complexes: it gives 4.0 eV for Ni(CO)4 → Ni + 4 CO, over twice CCSD(T)'s 1.9. No scored case had Co.", "enthalpy_at_25_°C_eV": {"ωB97M-V": -1.69, "ωB97M(2)": 1.18}}}, "doses": [{"dose": "Co2(CO)8", "sum": "CoSi2(s) + Co(CO)4(g) → 2 CoSi(s) + 4 CO(g)", "steps": [{"step": "Co(CO)4(g) → Co(CO)4*", "rev-vdW-DF2": [-1.82, 0.0, 2.8, 3.7, 3.7], "r²SCAN+rVV10": [-2.02, 0.0, 3.7, 3.7, 3.7], "optB88-vdW": [-1.77, 0.0, 3.1, 3.7, 3.7], "RPBE": [-0.4, 0.0, 1.3, 0.7, 0.4]}, {"step": "Co(CO)4* → Co(CO)3* + CO*", "rev-vdW-DF2": [-2.02, 0.0, 13.0, 13.1, 13.1], "r²SCAN+rVV10": [-2.07, 0.0, 13.0, 13.1, 13.1], "optB88-vdW": [-2.01, 0.0, 13.0, 13.1, 13.1], "RPBE": [-2.28, 0.0, 13.0, 13.1, 13.1], "bonds_at_the_saddle": "Co–C 3.75 Å", "log10_prefactor": 13.1}, {"step": "Co(CO)3* → Co(CO)2* + CO*", "rev-vdW-DF2": [-0.3, 0.31, 9.8, 10.4, 10.8], "r²SCAN+rVV10": [-0.3, 0.44, 8.4, 9.2, 9.7], "optB88-vdW": [-0.36, 0.28, 10.1, 10.6, 10.9], "RPBE": [-0.39, 0.3, 9.9, 10.4, 10.8], "bonds_at_the_saddle": "Co–C 2.16 Å", "log10_prefactor": 13.1}, {"step": "Co(CO)2* → Co(CO)* + CO*", "note": "Its lowest proposed path had no saddle. Any further barrier is the height of a pose on that path over the lowest one.", "rev-vdW-DF2": [-1.37, 0.12, 12.2, 12.5, 12.7], "r²SCAN+rVV10": [-1.51, 0.19, 11.4, 11.8, 12.1], "optB88-vdW": [-1.23, 0.22, 11.1, 11.6, 11.9], "RPBE": [-1.32, 0.22, 11.1, 11.6, 12.0], "log10_prefactor": 13.5}, {"step": "Co(CO)* → Co* + CO*", "rev-vdW-DF2": [-0.18, 0.56, 6.8, 7.8, 8.5], "r²SCAN+rVV10": [-0.1, 0.66, 5.8, 7.0, 7.8], "optB88-vdW": [-0.23, 0.59, 6.5, 7.6, 8.3], "RPBE": [-0.23, 0.62, 6.2, 7.3, 8.1], "bonds_at_the_saddle": "Co–C 2.11 Å", "log10_prefactor": 12.7}, {"step": "CO* → CO(g)", "times": "4", "rev-vdW-DF2": [1.72, 1.72, -1.8, 1.2, 3.3], "r²SCAN+rVV10": [1.85, 1.85, -3.2, 0.1, 2.4], "optB88-vdW": [1.71, 1.71, -1.7, 1.3, 3.4], "RPBE": [1.39, 1.39, 1.7, 4.1, 5.8], "log10_prefactor": 16.3}, {"step": "Co* → Co(s)", "reaction_energy_eV": {"rev-vdW-DF2": 1.18, "r²SCAN+rVV10": 1.08, "optB88-vdW": 1.07, "RPBE": 1.26}}, {"step": "CoSi2(s) → CoSi(s) + Si*", "times": "2", "reaction_energy_eV": {"rev-vdW-DF2": 0.18, "r²SCAN+rVV10": 0.16, "optB88-vdW": 0.19, "RPBE": 0.08}}, {"step": "1/2 Co(s) + Si* → 1/2 CoSi2(s)", "times": "2", "reaction_energy_eV": {"rev-vdW-DF2": -0.68, "r²SCAN+rVV10": -0.55, "optB88-vdW": -0.61, "RPBE": -0.56}}]}, {"dose": "SiH4", "sum": "2 CoSi(s) + 2 SiH4(g) → 2 CoSi2(s) + 4 H2(g)", "steps": [{"step": "SiH4(g) → SiH3* + H*", "times": "2", "note": "No minimum was found for SiH4*, whose pieces stand for it.", "rev-vdW-DF2": [-1.28, 0.0, 5.2, 5.1, 5.1], "r²SCAN+rVV10": [-1.64, 0.0, 5.2, 5.1, 5.1], "optB88-vdW": [-1.17, 0.0, 5.2, 5.1, 5.1], "RPBE": [-0.72, 0.0, 5.2, 5.1, 5.1]}, {"step": "SiH3* → SiH2* + H*", "times": "2", "rev-vdW-DF2": [0.03, 0.17, 11.9, 12.2, 12.4], "r²SCAN+rVV10": [-0.13, 0.16, 12.1, 12.3, 12.5], "optB88-vdW": [0.15, 0.2, 11.6, 11.9, 12.2], "RPBE": [0.06, 0.19, 11.7, 12.0, 12.3], "bonds_at_the_saddle": "Si–H 2.33 Å", "log10_prefactor": 13.7}, {"step": "SiH2* → SiH* + H*", "times": "2", "rev-vdW-DF2": [-0.36, 0.02, 12.9, 12.9, 12.9], "r²SCAN+rVV10": [-0.53, 0.0, 13.0, 13.1, 13.1], "optB88-vdW": [-0.28, 0.09, 12.2, 12.3, 12.4], "RPBE": [-0.4, 0.0, 13.0, 13.1, 13.1], "bonds_at_the_saddle": "Si–H 2.02 Å", "log10_prefactor": 13.1}, {"step": "SiH* → Si* + H*", "times": "2", "rev-vdW-DF2": [0.36, 0.63, 7.0, 8.1, 8.9], "r²SCAN+rVV10": [0.41, 0.77, 5.5, 6.9, 7.9], "optB88-vdW": [0.27, 0.56, 7.8, 8.8, 9.5], "RPBE": [0.41, 0.68, 6.4, 7.7, 8.5], "bonds_at_the_saddle": "Si–H 2.20 Å", "log10_prefactor": 13.7}, {"step": "CoSi(s) + Si* → CoSi2(s)", "times": "2", "reaction_energy_eV": {"rev-vdW-DF2": -0.18, "r²SCAN+rVV10": -0.16, "optB88-vdW": -0.19, "RPBE": -0.08}}, {"step": "2 H* → H2*", "times": "4", "rev-vdW-DF2": [0.13, 0.34, 10.7, 11.4, 11.8], "r²SCAN+rVV10": [0.29, 0.49, 9.2, 10.1, 10.7], "optB88-vdW": [0.09, 0.34, 10.7, 11.4, 11.8], "RPBE": [0.07, 0.31, 11.1, 11.7, 12.1], "bonds_at_the_saddle": "H–H 1.38 Å", "log10_prefactor": 14.4}, {"step": "H2* → H2(g)", "times": "4", "rev-vdW-DF2": [0.39, 0.39, 11.3, 11.8, 12.2], "r²SCAN+rVV10": [0.52, 0.52, 9.9, 10.7, 11.2], "optB88-vdW": [0.36, 0.36, 11.6, 12.1, 12.4], "RPBE": [0.22, 0.22, 13.0, 13.1, 13.1], "log10_prefactor": 15.3}]}]}, "competing_reactions": {"fastest_steps_of_each_reactant_and_ligand": {"Co(CO)4*": [{"step": "Co(CO)4* → Co(CO)3* + CO*", "values": "as above"}, {"step": "Co(CO)4* → Co(CO)4(g)", "rev-vdW-DF2": [1.82, 1.82, 0.3, 3.6, 5.8], "r²SCAN+rVV10": [2.02, 2.02, -1.8, 1.8, 4.3], "optB88-vdW": [1.77, 1.77, 0.9, 4.0, 6.2], "RPBE": [0.4, 0.4, 13.0, 13.1, 13.1], "log10_prefactor": 19.6}], "H2*": [{"step": "H2* → 2 H*", "rev-vdW-DF2": [-0.13, 0.21, 12.0, 12.3, 12.5], "r²SCAN+rVV10": [-0.29, 0.2, 12.2, 12.5, 12.7], "optB88-vdW": [-0.09, 0.25, 11.7, 12.0, 12.3], "RPBE": [-0.07, 0.24, 11.8, 12.1, 12.3], "bonds_at_the_saddle": "H–H 1.38 Å", "log10_prefactor": 14.2}, {"step": "H2* → H2(g)", "values": "as above"}], "CO*": [{"step": "CO* → CO(g)", "values": "as above"}, {"step": "CO* → C* + O*", "rev-vdW-DF2": [-0.12, 2.06, -9.5, -5.8, -3.2], "r²SCAN+rVV10": [-0.36, 2.14, -10.3, -6.5, -3.8], "optB88-vdW": [-0.15, 2.07, -9.5, -5.8, -3.2], "RPBE": [0.16, 2.39, -13.0, -8.6, -5.6], "bonds_at_the_saddle": "C–O 1.78 Å", "log10_prefactor": 12.4}]}, "the_precursor_alone": {"about": "One dose and purge of the precursor on the clean face at 400 °C, in rev-vdW-DF2's simulation.", "gases_given_off_less_taken_up_per_nm2": {"CO(g)": 320, "Co(CO)4(g)": -82}, "left_on_each_nm2": {"Co(CO)*": 5.5, "Co*": 5.0}, "one_of_its_routes": "Co(CO)4(g) → Co(s) + 4 CO(g)", "steps": [{"step": "Co(CO)4(g) → Co(CO)4*", "values": "as above"}, {"step": "Co(CO)4* → Co(CO)3* + CO*", "values": "as above"}, {"step": "Co(CO)3* → Co(CO)2* + CO*", "values": "as above"}, {"step": "Co(CO)2* → Co(CO)* + CO*", "values": "as above"}, {"step": "Co(CO)* → Co* + CO*", "values": "as above"}, {"step": "CO* → CO(g)", "times": "4", "values": "as above"}, {"step": "Co* → Co(s)", "values": "as above"}]}, "by_thermodynamics": {"about": "Each reactant's most favourable overall reaction by itself or with the film, whatever its rate, among the calculated solids and this network's gases, by rev-vdW-DF2's free energy at 300 °C.", "Co2(CO)8": {"reaction": "7 CoSi2(s) + Co(CO)4(g) → 8 CoSi(s) + 2 SiO2(s) + 4 SiC(s)", "electronic energy, and free energy at 200, 300 and 400 °C with each gas at 1 bar, in eV": {"rev-vdW-DF2": [-14.39, -12.35, -11.95, -11.54], "r²SCAN+rVV10": [-15.42, -13.38, -12.98, -12.57], "optB88-vdW": [-14.68, -12.64, -12.24, -11.83], "RPBE": [-11.24, -9.2, -8.8, -8.38]}, "agreement": "The functionals agree on the sign at 300 °C, where they differ by up to 4.18 eV, or 36% of its mean size."}, "SiH4": {"reaction": "SiH4(g) → Si(s) + 2 H2(g)", "electronic energy, and free energy at 200, 300 and 400 °C with each gas at 1 bar, in eV": {"rev-vdW-DF2": [-0.24, -0.74, -0.84, -0.94], "r²SCAN+rVV10": [-0.18, -0.69, -0.78, -0.88], "optB88-vdW": [-0.2, -0.7, -0.8, -0.9], "RPBE": [0.0, -0.51, -0.6, -0.7]}, "agreement": "The functionals agree on the sign at 300 °C, where they differ by up to 0.24 eV, or 32% of its mean size."}, "H2": "none"}, "decomposition_in_the_gas": {"method": "Single points in Gaussian bases in our DFT code, on PBE0-D3(BJ) structures, for the single steps that a search with the learned potential OrbMol-v2 found likeliest. Saddles have transition-state theory's rates, and bonds that break without one a ceiling, from rejoining at every collision. The rates are for 10 Pa of the vapour in 100 Pa of N2, and are forward ones alone, so less is lost where the products rejoin. Surfaces, chains and routes of several steps aren't counted, and can be far faster. Against 5 measured rates of silanes' and aluminium alkyls' eliminations at high pressure, the rates were off by a mean factor of 18.1 in ωB97M-V, 19.8 in PBE0-D3(BJ) and 86.0 in r²SCAN-D4. As free-energy barriers, in ωB97M-V, 8 differences between them of over 0.2 eV (0.68 on average) were 29% off, and 100% had the right sign. So ωB97M-V missed our pass mark (tenfold, with differences under 50% off and 85% right in sign). No transition metal's rate was checked, nor the slowing at low pressure. These rates aren't in the simulation.", "Co2(CO)8": {"fastest_at_400_°C": "Co(CO)4 → Co(CO)3 + CO", "doubts": ["Some of these results are doubtful; see the notes after them."], "log10 of a ceiling on the calculated channels' forward rate per second at 200, 300 and 400 °C": {"ωB97M-V": [3.9, 5.0, 5.7], "PBE0-D3(BJ)": [2.6, 4.2, 5.1], "r²SCAN-D4": [4.0, 2.8, 4.0], "ωB97M(2)": [-4.2, -0.1, 2.8], "CCSD(T)": [4.8, 3.4, 4.5]}, "note": "The rate also counts the bridged molecule's own channels, which fade as it splits, so it can fall with temperature.", "notes_on_the_results": {"doubts": ["ωB97M-V's energy of Co(CO)4 → Co(CO)3 + CO is 36 kJ/mol below CCSD(T)'s 147 (both electronic), so the main value is unsure.", "The energy of Co(CO)4 → Co(CO)3 + CO by ωB97M(2) lies 40 kJ/mol outside the other functionals' 111 to 160 (all electronic). Either side may be wrong."]}}, "SiH4": {"fastest_at_400_°C": "SiH4 → SiH2 + H2", "doubts": ["This molecule is one of the check's. At 837 °C and high pressure, ωB97M-V's rate for single molecules is 7.4 times too slow."], "log10 of the calculated channels' forward rate per second at 200, 300 and 400 °C": {"ωB97M-V": [-13.9, -9.4, -6.3], "PBE0-D3(BJ)": [-14.8, -10.2, -6.9], "r²SCAN-D4": [-15.2, -10.5, -7.2], "ωB97M(2)": [-14.9, -10.2, -7.0], "CCSD(T)": [-14.4, -9.8, -6.7]}}, "H2": {"fastest_at_400_°C": "H2 → 2 H", "log10 of a ceiling on the calculated channels' forward rate per second at 200, 300 and 400 °C": {"ωB97M-V": [-39.8, -31.6, -25.8], "PBE0-D3(BJ)": [-38.0, -30.1, -24.5], "r²SCAN-D4": [-39.4, -31.3, -25.6], "ωB97M(2)": [-39.8, -31.6, -25.8], "CCSD(T)": [-40.2, -31.9, -26.1]}}}}, "simulated_growth": {"about": "Simulated every 25 °C. Growth is the metal's atoms a nm² in the last cycle, and counts from 0.15. It's unlimited, as in chemical vapour deposition, if it's over 30 or if a dose of the precursor by itself still deposits over a quarter as much after 200 to 1,900 s of it, on the shared steps, which lack any traps or routes that this cycle's add. That deposit may then still be changing, by tenfold or more. What one reactant deposits otherwise is named at about that share, and etching is a net loss of the metal. Such rates assume an endless supply of gas. Self-limited growth needn't be saturated, since the cycle may clear the residues that stop a reactant by itself. A window is where growth is self-limited, the metal's share of the deposit is within 9 at.% of the film's, the precursor doesn't go on depositing with its residues, and no foreign solid is named. One is named only if it's favoured at the end of every dose (in unlimited growth, of the precursor's), among the elements and the incomplete set of compounds, nearly all binary, that were calculated. The face also has to hold over one atom a nm² of each of its foreign elements, even if only in whole ligands, so a solid may be favoured within a window too. Of several, the one that gains most for each of its atoms is named, though another may be more stable. All four functionals put every checked deposition from a halide, a carbonyl or RuO4 too far uphill, by about half of its enthalpy's mean size, so a lack of growth, or etching, may be false even where they agree.", "doubt": "Any metal from the precursor by itself grows at this compound face's rates, though it would soon cover the face, so such growth may be false. The precursor's carbon has no sink in the model's main runs, so any that stays shuts the face, and limits the growth by assumption. A lack of deposition by the precursor alone, or a window's upper end, is therefore no sign that it's stable. In the other limit, if its carbon can also become graphite with no barrier, which may be too easy, the precursor alone first goes on depositing at 225 °C in rev-vdW-DF2. Only bare C atoms and chains become graphite, so any other fragments can jam the face, and delay that by over 100 K. Growth counts as self-limited at 200 °C in rev-vdW-DF2, though it's unlimited at a lower temperature. Only thresholds tell the two apart, so it may still rise in step with the dose. In rev-vdW-DF2 at 100 to 400 °C a dose converts or removes nearly all of the main solid in the one layer within reach, so with a deeper reach it might go on. Whether rev-vdW-DF2 has a window rests on which adsorbates are assumed to crowd each other.", "rev-vdW-DF2": {"outcomes": {"50 to 75 °C": "self-limited growth, with solid SiO2 favoured", "100 °C": "self-limited growth, with solid SiO2 favoured; a dose converts or removes nearly all of the main solid within reach, so the amounts may depend on that assumed depth", "125 to 150 °C": "self-limited growth, with solid SiC favoured; a dose converts or removes nearly all of the main solid within reach, so the amounts may depend on that assumed depth", "175 °C": "unlimited growth, with solid C favoured; a dose converts or removes nearly all of the main solid within reach, so the amounts may depend on that assumed depth", "200 °C": "self-limited growth, with solid SiC favoured; a dose converts or removes nearly all of the main solid within reach, so the amounts may depend on that assumed depth", "225 to 475 °C": "unlimited growth, with solid C favoured; a dose converts or removes nearly all of the main solid within reach, so the amounts may depend on that assumed depth", "500 to 650 °C": "unlimited growth, with solid C favoured"}, "°C": [100, 150, 200, 250, 300, 350, 400], "Co in a cycle": [28, 30, 30, 35, 53, 68, 110], "Si in a cycle": [56, 59, 60, 71, 110, 140, 220], "Co from the precursor alone, with no sink for its carbon": [0, 0.03, 0.13, 1.2, 5.4, 19, 58], "Co from the precursor alone, if its residues can form solids, and its carbon graphite, with no barrier": [0, 0.03, 0.13, 1.2, 5.4, 19, 58], "C left in broken ligands by its first dose": [0, 0, 0, 0, 0, 0, 0]}, "r²SCAN+rVV10": {"outcomes": {"50 to 75 °C": "self-limited growth, with solid SiO2 favoured", "100 °C": "self-limited growth, with solid SiO2 favoured; a dose converts or removes nearly all of the main solid within reach, so the amounts may depend on that assumed depth", "125 to 450 °C": "unlimited growth, with solid C favoured; a dose converts or removes nearly all of the main solid within reach, so the amounts may depend on that assumed depth", "475 to 650 °C": "unlimited growth, with solid C favoured"}, "°C": [100, 150, 200, 250, 300, 350, 400], "Co in a cycle": [28, 31, 31, 32, 42, 62, 110], "Si in a cycle": [56, 61, 61, 64, 83, 120, 220], "Co from the precursor alone, with no sink for its carbon": [0.0096, 0.12, 0.82, 2.6, 7.8, 24, 71], "Co from the precursor alone, if its residues can form solids, and its carbon graphite, with no barrier": [0.0096, 0.12, 0.82, 2.6, 7.8, 24, 71], "C left in broken ligands by its first dose": [0, 0, 0, 0, 0, 0, 0]}, "optB88-vdW": {"outcomes": {"50 °C": "self-limited growth, with solid SiO2 favoured", "75 to 100 °C": "self-limited growth, with solid SiC favoured; a dose converts or removes nearly all of the main solid within reach, so the amounts may depend on that assumed depth", "125 to 425 °C": "unlimited growth, with solid C favoured; a dose converts or removes nearly all of the main solid within reach, so the amounts may depend on that assumed depth", "450 to 650 °C": "unlimited growth, with solid C favoured"}, "°C": [100, 150, 200, 250, 300, 350, 400], "Co in a cycle": [28, 31, 34, 56, 72, 120, 290], "Si in a cycle": [57, 61, 67, 110, 140, 250, 580], "Co from the precursor alone, with no sink for its carbon": [0.0088, 0.044, 0.67, 5.1, 21, 75, 240], "Co from the precursor alone, if its residues can form solids, and its carbon graphite, with no barrier": [0.0088, 0.044, 0.67, 5.1, 21, 75, 240], "C left in broken ligands by its first dose": [0, 0, 0, 0, 0, 0, 0]}, "RPBE": {"outcomes": {"50 °C": "no growth of CoSi2, with solid SiO2 favoured", "75 to 100 °C": "self-limited growth, with solid SiC favoured", "125 to 175 °C": "self-limited growth", "200 to 500 °C": "self-limited growth; a dose converts or removes nearly all of the main solid within reach, so the amounts may depend on that assumed depth", "525 to 625 °C": "unlimited growth; a dose converts or removes nearly all of the main solid within reach, so the amounts may depend on that assumed depth", "650 °C": "unlimited growth"}, "°C": [100, 150, 200, 250, 300, 350, 400], "Co in a cycle": [1.2, 8.5, 24, 29, 29, 29, 28], "Si in a cycle": [2.4, 17, 48, 59, 58, 57, 56], "Co from the precursor alone, with no sink for its carbon": [0.015, 0.019, 0.024, 0.03, 0.042, 0.12, 0.61], "Co from the precursor alone, if its residues can form solids, and its carbon graphite, with no barrier": [0.015, 0.019, 0.024, 0.03, 0.042, 0.12, 0.61], "C left in broken ligands by its first dose": [0, 0, 0, 0, 0, 0, 0], "at_50_°C_where_the_cycles_give_no_growth": {"left_on_each_nm2": {"Si*": 15, "CO*": 4.6, "Co*": 3.1, "Co(CO)*": 0.35}, "most_limiting_step": "CO* → CO(g), in the dose and purge of Co2(CO)8. Its barrier on the bare face is 1.39 eV. Made ten times faster both ways, it raises the growth a few cycles later from 0.064 to 0.14, the most of 12 tried that pile up no residue. Over the last 20 of 200 more cycles the mean growth is 0.17 with that haste, and 0.064 without."}}, "rev-vdW-DF2, if every adsorbate crowds every other": {"50 °C": "self-limited growth, with solid SiO2 favoured", "75 °C": "self-limited growth, with solid C favoured; a dose converts or removes nearly all of the main solid within reach, so the amounts may depend on that assumed depth", "100 to 150 °C": "self-limited growth; a dose converts or removes nearly all of the main solid within reach, so the amounts may depend on that assumed depth", "175 to 225 °C": "no growth of CoSi2", "250 °C": "self-limited growth; a dose converts or removes nearly all of the main solid within reach, so the amounts may depend on that assumed depth", "275 °C": "unlimited growth, with solid C favoured; a dose converts or removes nearly all of the main solid within reach, so the amounts may depend on that assumed depth", "300 to 350 °C": "unlimited growth; a dose converts or removes nearly all of the main solid within reach, so the amounts may depend on that assumed depth", "375 to 450 °C": "self-limited growth; a dose converts or removes nearly all of the main solid within reach, so the amounts may depend on that assumed depth", "475 to 650 °C": "no growth of CoSi2"}}, "one_simulated_cycle": {"about": "Cycle 100 of rev-vdW-DF2's simulation at 125 °C, on each nm². Only the largest amounts are given.", "doses": [{"dose": "Co2(CO)8", "gases_given_off_less_taken_up": {"CO(g)": 110, "Co(CO)4(g)": -28}, "left_after_its_purge": {"Co(CO)*": 5.6, "Co*": 5.0}, "change_in_solids": {"CoSi(s)": 25, "CoSi2(s)": -5.0}}, {"dose": "SiH4", "gases_given_off_less_taken_up": {"H2(g)": 110, "SiH4(g)": -56, "CO(g)": 0.66}, "left_after_its_purge": {"Si*": 15, "CO*": 4.9, "Co*": 2.2}, "change_in_solids": {"CoSi2(s)": 33, "CoSi(s)": -25}}, {"dose": "H2", "gases_given_off_less_taken_up": {"H2(g)": -0.011, "SiH4(g)": 0.0054}, "left_after_its_purge": {"Si*": 15, "CO*": 4.9, "Co*": 2.2}, "change_in_solids": {}}]}, "simulated_window_up_to_400_°C": {"rev-vdW-DF2": "none", "r²SCAN+rVV10": "none", "optB88-vdW": "none", "RPBE": "125 to 400 °C", "agreement": "The functionals disagree on whether there is one.", "rev-vdW-DF2, if every adsorbate crowds every other": "100 to 150, 250 and 375 to 400 °C", "what the precursor's own deposition leaves of each window if its carbon can also become graphite with no barrier": {"RPBE": "125 to 400 °C"}, "self-limited growth, without the window's other conditions": {"rev-vdW-DF2": "50 to 150 and 200 °C", "r²SCAN+rVV10": "50 to 100 °C", "optB88-vdW": "50 to 100 °C", "RPBE": "75 to 400 °C"}}}